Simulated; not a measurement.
{"formula": "Sr6ScGa(BO3)6", "space_group": "R-3", "property": "Seebeck coefficient against doping and temperature", "of": {"carriers": "electrons"}, "method": {"name": "Boltzmann equation at a constant relaxation time, on r²SCAN's bands with spin–orbit coupling", "program": "The DFT code and BoltzTraP2 26.3.1", "known_error": "In our only tests with gaps over 1 eV in r²SCAN, on three oxides and TiCoSb, whose gaps reach 2.2 eV, it fell short of all 14 measured coefficients, typically by a third."}, "notes": ["BoltzTraP2 interpolated the bands from 56 k-points that symmetry leaves distinct, and misses further points near the edges by about 2 meV.", "Each mass is that of one parabolic band with as many electrons and the same conductivity or Seebeck coefficient.", "The values without an axis are for grains of all orientations side by side.", "While one sign of carrier conducts, the coefficient depends on how the relaxation time changes with energy, and not on its length. The second set of values has scattering in proportion to the density of states, which in doped crystals missed measurements by more, nearly always falling short, and sometimes had the wrong sign.", "Doping only moves the Fermi level in the static crystal's bands, which is crude at 10²¹ per cm³. Phonon drag and polarons are left out, and whether the crystal can be so doped or so heated isn't calculated.", "The remaining notes are on the crystal's structure and ground state.", "The gap in r²SCAN is typically 20 to 30% too narrow, by our tests."], "caution": "Some of these results are doubtful; see the notes after them.", "values": {"net_doping_per_cm3": [1e+18, 1e+19, 1e+20, 1e+21], "seebeck_coefficient_microvolt_per_K": {"300 K": [-792, -594, -395, -190], "600 K": [-806, -608, -409, -205], "900 K": [-837, -640, -442, -242]}, "seebeck_coefficient_with_scattering_by_density_of_states_microvolt_per_K": {"300 K": [-795, -598, -400, -198], "600 K": [-1031, -842, -647, -465], "900 K": [-1156, -960, -762, -563]}, "seebeck_coefficient_by_axis_microvolt_per_K": {"a": {"300 K": [-792, -594, -395, -190], "600 K": [-805, -607, -408, -204], "900 K": [-833, -636, -437, -237]}, "c": {"300 K": [-792, -594, -395, -192], "600 K": [-810, -612, -413, -210], "900 K": [-853, -656, -457, -260]}}, "conductivity_over_relaxation_time_1e18_per_ohm_m_s": {"300 K": [0.00052, 0.0052, 0.052, 0.47], "600 K": [0.00029, 0.0029, 0.028, 0.26], "900 K": [0.00021, 0.0021, 0.02, 0.19]}, "conductivity_over_relaxation_time_by_axis_1e18_per_ohm_m_s": {"a": {"300 K": [0.00062, 0.0062, 0.062, 0.57], "600 K": [0.00034, 0.0034, 0.034, 0.31], "900 K": [0.00024, 0.0024, 0.024, 0.23]}, "c": {"300 K": [0.00031, 0.0031, 0.031, 0.28], "600 K": [0.00017, 0.0017, 0.017, 0.16], "900 K": [0.00013, 0.0013, 0.013, 0.12]}}, "fermi_level_above_the_conduction_band_bottom_eV": {"300 K": [-0.21, -0.15, -0.09, -0.03], "600 K": [-0.45, -0.33, -0.21, -0.08], "900 K": [-0.69, -0.51, -0.33, -0.14]}, "conductivity_mass_in_electron_masses": {"300 K": [54, 54, 55, 60], "600 K": [98, 98, 99, 110], "900 K": [140, 140, 140, 150]}, "seebeck_mass_in_electron_masses": {"300 K": [10, 10, 10, 8.8], "600 K": [5.6, 5.6, 5.6, 5.0], "900 K": [4.8, 4.8, 4.8, 4.6]}, "highest_power_factor_over_relaxation_time_1e10_W_per_m_K2_s": {"300 K": 1.7, "600 K": 1.1, "900 K": 1.1}, "doping_at_that_power_factor_per_cm3": {"300 K": 9e+20, "600 K": 1e+21, "900 K": 1e+21}, "seebeck_coefficient_at_that_power_factor_microvolt_per_K": {"300 K": -201, "600 K": -205, "900 K": -242}, "gap_of_these_bands_eV": 5.35}, "structure": {"cell": {"a": 12.069, "c": 9.051}, "sites": [["Sr", "18f", 0.0404, 0.4721, 0.3053], ["Sc", "3a", 0, 0, 0], ["Ga", "3b", 0, 0, 0.5], ["B", "18f", 0.0559, 0.1883, 0.2367], ["O", "18f", 0.0091, 0.264, 0.188], ["O", "18f", 0.0292, 0.8766, 0.1428], ["O", "18f", 0.0463, 0.157, 0.3853]], "relaxed_in": "r²SCAN", "starting_structure": "a calculated one from the Materials Cloud three-dimensional crystals database, as copied in the data set Massive Atomic Diversity"}, "ground_state": {"method": "r²SCAN", "program": "dft", "energy_above_hull_meV_per_atom": 0, "magnetic_order": "none"}, "notes_on_the_results": {"notes": ["The electrons are so heavy that they may hop rather than move in bands, which the calculation assumes.", "The bands have a gap of 5.35 eV, against a gap of 5.35 eV without spin–orbit coupling.", "Within 0.3 eV of their bottom, the conduction bands have minima at the zone-boundary point k = (0.5, 0, 0.5) (one valley), at Γ (one valley, 0.03 eV higher), at the zone-boundary point k = (0, 1, 0.5) (one valley, 0.18 eV higher) and at Γ (one valley, 0.26 eV higher). Here k is in the reciprocal axes of the conventional cell. Valleys with a barrier of under 15 meV between them count as one.", "At 600 K and light doping, the undoped crystal's own electrons and holes shrink the second set's values, which then hang on the gap.", "The highest power factor is sought among the dopings of 10¹⁷ to 10²¹ per cm³ that give the coefficient the carriers' own sign, and leave the Fermi level within 0.5 eV of the gap. At 600 and 900 K it is still rising at one of those limits."]}, "run_times": {"this_property": ["r²SCAN+SOC single point with band energies, 2 runs (32 atoms, 3×3×3 k-mesh): 31 s (bands at 19 k-points) and 66 s (bands at 61 k-points) on 16 vCPUs (AMD EPYC).", "BoltzTraP2, band interpolation and Boltzmann transport (32 atoms, 22 bands, 56 irreducible k-points): 7 s on 4 vCPUs (AMD EPYC).", "BoltzTraP2, band interpolation and search for valleys (32 atoms, 22 bands, 56 irreducible k-points): 3 s on 4 vCPUs (AMD EPYC).", "Together these used 27 vCPU-minutes."]}}